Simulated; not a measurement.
{"reaction": "AlCl2(OSiMe3) → AlCl2 + OSiMe3", "what": "Loss of OSiMe3 from dichloro(trimethylsiloxo)aluminium as a radical, in the gas", "ligands": {"OSiMe3": "trimethylsiloxo"}, "about": "Each species is calculated as one uncharged molecule in vacuum, in its lowest form found, whatever its form in a real solid, liquid or vapour. Molecules are chosen to fill series, and some have never been made.", "series": ["Loss of OSiMe3 from MCl2(OSiMe3) as a radical, in the gas", "Loss of X from AlCl2X as a radical, in the gas", "Loss of OSiMe3 from Al(OSiMe3)Z2 as a radical, in the gas"], "method": {"program": "The DFT code, in Gaussian basis sets, with all electrons and scalar relativity (X2C).", "structures": "Shapes, conformers and spins were searched with the learned potential OrbMol-v2. The lowest few of each spin were then relaxed in PBE0-D3(BJ), which also gave the harmonic vibrations. That used x2c-TZVPPall on C and H, and the energies' basis on other atoms.", "energies": "Single points on those structures, each with a search for lower electronic states, in x2c-TZVPPall (quadruple zeta from K on) with added diffuse functions, and with no counterpoise correction. Open shells are unrestricted, and so is a singlet where that lowers it. Each species has the spin that is lowest in ωB97M-V, which is the main method. ωB97M(2) is a double hybrid.", "CCSD(T)": "On restricted Hartree–Fock orbitals, in x2c-TZVPPall, plus MP2's change on going to x2c-QZVPPall with added diffuse functions. Hf to Hg instead have cc-pwCVTZ-PP and cc-pwCVQZ-PP, with core potentials. The valence is correlated, with any shells just under it, and the rest is frozen. It isn't extrapolated to a complete basis.", "thermal_terms": "An ideal gas at 1 bar, of rigid rotors with PBE0-D3(BJ)'s unscaled harmonic vibrations. The entropy of modes under about 100 cm⁻¹ is damped by Grimme's formula. Only one conformer counts, so entropies and free energies of floppy molecules are rough. All the methods share these terms, and the spin–orbit shift.", "charges_and_bond_orders": "Intrinsic charges and spin populations come from the DFT code's own form of intrinsic atomic orbitals, and bond orders are Wiberg–Mayer indices in similar orbitals.", "spin_orbit_coupling": "Only degenerate radicals' first-order lowering is counted, from their PBE0 orbitals, or for a free atom from the DFT code's built-in PBE atom."}, "check_against_measurements": "This reaction counts as unchecked, as the check had too few cases like it. On 36 measured main-group bond enthalpies (nearly all to H, halogens or alkyls, and none of them to Ga or In), ωB97M-V is off by a mean of 10 kJ/mol (3.1%), and passes the marks that were set beforehand.", "check_of_the_search": "Of 139 random reactions that were searched again, with 2.5 times the effort and other random starts, 0 of 263 species and 2 of 32 saddles came out over 4 kJ/mol lower. The largest fall in a barrier was 41 kJ/mol (13%). The reaction enthalpies moved by a mean of 0.1 kJ/mol (0.04%). That leaves out 1 whose repeat hadn't ended.", "products_less_reactants": {"enthalpy_at_298_K_kJ_per_mol": {"ωB97M-V": 556.3, "PBE0-D3(BJ)": 526.6, "r²SCAN-D4": 525.3, "ωB97M(2)": 555.4, "CCSD(T)": 563.2}, "agreement": "The 5 values agree on its sign. They span 38 kJ/mol, or 7% of ωB97M-V's.", "its_parts_kJ_per_mol": {"ωB97M-V electronic energy": 566.3, "spin–orbit shift": -0.7, "PBE0-D3(BJ) zero-point energy": -10.2, "heating to 298 K": 0.9}, "PBE0-D3(BJ)_entropy_at_298_K_J_per_mol_K": 177, "ωB97M-V_Gibbs_energy_at_1_bar_kJ_per_mol": {"298 K": 504, "500 K": 465, "700 K": 427}, "D3(BJ)_dispersion's_part_of_PBE0's_value_kJ_per_mol": 10.5}, "the_broken_bond_in_PBE0-D3(BJ)": {"ligand": "OSiMe3", "distances_Å": {"Al–O": 1.658}, "bond_order": 0.81, "relaxed_force_constant_N_per_m": 466, "ligand's_intrinsic_charge_e": -0.47, "ligand's_Bader_charge_e": -0.83, "electronic_energy_to_part_the_unrelaxed_fragments_kJ_per_mol": 540, "their_relaxation_afterwards_kJ_per_mol": {"the rest": -1, "the ligand": -4}}, "ceilings_on_the_rate": {"method": "A rough ceiling, as no path was searched: the equilibrium constant, times the rate at which the two products would rejoin if every collision of hard spheres 5 Å across did so, and at most kT/h. A barrier to rejoining, a change of spin or the need to line up makes the real rate lower, perhaps by powers of ten. It's the forward rate alone, in the high-pressure limit, so a small molecule at a reactor's pressure can be far slower, and a surface far faster. The rates aren't checked against measurements, and an error of 10 kJ/mol changes one 8-fold at 300 °C. The methods share their entropies, whose error can be tenfold too, and isn't in the spread.", "200 °C": {"log10_of_the_rate_per_s": {"ωB97M-V": -42.2, "PBE0-D3(BJ)": -38.9, "r²SCAN-D4": -38.7, "ωB97M(2)": -42.1, "CCSD(T)": -42.9}, "spread_across_methods_in_powers_of_ten": 4.2, "in_ωB97M-V": {"set_by": "the products' parting", "ΔH_kJ_per_mol": 555, "log10_of_the_prefactor_of_exp(−ΔH/RT)_per_s": 19.1}}, "300 °C": {"log10_of_the_rate_per_s": {"ωB97M-V": -31.4, "PBE0-D3(BJ)": -28.7, "r²SCAN-D4": -28.6, "ωB97M(2)": -31.3, "CCSD(T)": -32.0}, "spread_across_methods_in_powers_of_ten": 3.5, "in_ωB97M-V": {"set_by": "the products' parting", "ΔH_kJ_per_mol": 554, "log10_of_the_prefactor_of_exp(−ΔH/RT)_per_s": 19.0}}, "400 °C": {"log10_of_the_rate_per_s": {"ωB97M-V": -23.9, "PBE0-D3(BJ)": -21.6, "r²SCAN-D4": -21.4, "ωB97M(2)": -23.8, "CCSD(T)": -24.4}, "spread_across_methods_in_powers_of_ten": 2.9, "in_ωB97M-V": {"set_by": "the products' parting", "ΔH_kJ_per_mol": 552, "log10_of_the_prefactor_of_exp(−ΔH/RT)_per_s": 19.0}}}, "species": [{"species": "AlCl2(OSiMe3)", "name": "dichloro(trimethylsiloxo)aluminium", "formula": "C3H9AlCl2OSi", "spin": "singlet", "starts_relaxed": {"by the learned potential": 32, "by DFT, until clearly higher": 3}, "in_PBE0-D3(BJ)": {"bonds_to_the_centre": [{"ligand": "Cl", "count": 2, "distances_Å": {"Al–Cl": 2.073}, "bond_order": 0.96, "relaxed_force_constant_N_per_m": 277, "ligand's_intrinsic_charge_e": -0.36}, {"ligand": "OSiMe3", "count": 1, "distances_Å": {"Al–O": 1.658}, "bond_order": 0.81, "relaxed_force_constant_N_per_m": 466, "ligand's_intrinsic_charge_e": -0.47}], "angles_degrees": {"Cl–Al–Cl": [119], "Cl–Al–O": [121]}, "centre's_charge_e": {"intrinsic": 1.2, "Bader": 2.45}, "dipole_moment_D": 1.88, "highest_filled_level_eV": -8.33, "orbital_gap_eV": 7.21, "zero_point_energy_kJ_per_mol": 312.6, "entropy_at_298_K_J_per_mol_K": 480, "strongest_harmonic_infrared_bands_[cm⁻¹,km/mol]": [[613, 177], [861, 218], [875, 98], [1096, 653], [1277, 134]], "atoms_Å": "Al 0.000 0.000 0.000; Cl -1.025 -0.853 -1.587; Cl 0.382 2.044 -0.041; C 0.317 0.015 3.968; Si 1.255 -1.039 2.747; C 3.006 -0.422 2.565; C 1.231 -2.830 3.258; O 0.506 -0.925 1.279; H 0.306 1.061 3.653; H 0.773 -0.030 4.959; H -0.719 -0.321 4.063; H 3.020 0.619 2.233; H 3.559 -1.017 1.835; H 3.543 -0.476 3.515; H 0.207 -3.200 3.337; H 1.757 -3.451 2.530; H 1.715 -2.966 4.228"}}, {"species": "AlCl2", "name": "aluminium dichloride", "formula": "AlCl2", "spin": "doublet", "⟨S²⟩_in_ωB97M-V": 0.751, "starts_relaxed": {"by the learned potential": 8, "by DFT, until clearly higher": 3}, "in_PBE0-D3(BJ)": {"bonds_to_the_centre": [{"ligand": "Cl", "count": 2, "distances_Å": {"Al–Cl": 2.101}, "bond_order": 1.0, "relaxed_force_constant_N_per_m": 241, "ligand's_intrinsic_charge_e": -0.36}], "angles_degrees": {"Cl–Al–Cl": [119]}, "centre's_charge_e": {"intrinsic": 0.72, "Bader": 1.63}, "centre's_intrinsic_spin_population": 0.83, "dipole_moment_D": 1.49, "highest_filled_level_eV": -6.72, "orbital_gap_eV": 3.38, "zero_point_energy_kJ_per_mol": 7.0, "entropy_at_298_K_J_per_mol_K": 290, "strongest_harmonic_infrared_bands_[cm⁻¹,km/mol]": [[144, 7], [456, 46], [571, 169]], "atoms_Å": "Al 0.000 0.000 0.000; Cl 0.997 0.455 -1.792; Cl 0.917 -1.303 1.369"}}, {"species": "OSiMe3", "name": "trimethylsiloxyl radical", "formula": "C3H9OSi", "smiles": "C[Si](C)(C)[O]", "spin": "doublet", "⟨S²⟩_in_ωB97M-V": 0.754}], "run_times": ["search over shapes, conformers and spins, with the learned potential OrbMol-v2, 3 runs (3 to 17 atoms): 9 to 68 s each on 4 vCPUs (AMD EPYC).", "PBE0-D3(BJ) relaxations and vibrations, in the DFT code (17 atoms): 267 s on 8 vCPUs (AMD EPYC).", "single points in four functionals, with PBE0's charges and bond orders, in the DFT code (17 atoms): 109 s on 8 vCPUs (AMD EPYC).", "PBE0-D3(BJ) relaxations and vibrations, in the DFT code, 2 runs (3 to 14 atoms): 31 to 65 s each on 4 vCPUs (AMD EPYC).", "single points in four functionals, with PBE0's charges and bond orders, in the DFT code, 2 runs (3 to 14 atoms): 10 to 90 s each on 4 vCPUs (AMD EPYC).", "CCSD(T) in a triple-zeta basis, and MP2 in a quadruple-zeta one, in the DFT code, 2 runs (14 to 17 atoms): 172 to 363 s each on 16 vCPUs (AMD EPYC).", "CCSD(T) in a triple-zeta basis, and MP2 in a quadruple-zeta one, in the DFT code (3 atoms): 8 s on 4 vCPUs (AMD EPYC).", "PBE0-D3(BJ) single points of the two unrelaxed fragments, in the DFT code (14 atoms): 18 s on 4 vCPUs (AMD EPYC)."]}